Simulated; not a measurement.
{"formula": "CrS2", "space_group": "P-3m1", "property": "electric field gradients and quadrupole couplings", "method": {"name": "r²SCAN+rVV10", "program": "dft", "known_error": "In our tests on 74 crystals, none a known magnet or with a U, 83 quadrupole couplings lay typically 10% from the measured ones, but small ones can be far off, and in four salts with nearly degenerate d orbitals Fe's Mössbauer splittings were mostly 1.6 to 3 times too large."}, "notes": ["The gradients are for atoms at rest. Vzz is the tensor's principal value of largest size. A coupling is the size of eQVzz/h, for the isotope's tabulated quadrupole moment Q (Stone, IAEA, INDC(NDS)-0833, 2021).", "The gradients are those of the magnetic state, whose order, uneven filling of the orbitals or slight distortion can give a site a gradient or an asymmetry that the structure's symmetry forbids. Where it makes a site's atoms differ, the largest is given. An NQR line leaves out the hyperfine field of that order, which would split it.", "The remaining notes are on the crystal's structure and ground state.", "Without a U, r²SCAN+rVV10 can turn an insulating sulfide or selenide with moments into a metal, as r²SCAN did GaV₄S₈ in our tests, though most such metals had no gap in HSE06 either.", "r²SCAN+rVV10 can give a metal moments that are too large, or that the real one lacks, and can choose the wrong order."], "caution": "Some of these results are doubtful; see the notes after them.", "values": {"sites": {"Cr": {"Vzz_1e21_V_per_m2": -1.27, "asymmetry": 0.0, "isotope": "53Cr", "quadrupole_coupling_size_MHz": 4.61, "highest_NQR_line_MHz": 2.3}, "S": {"Vzz_1e21_V_per_m2": -1.3, "asymmetry": 0.0, "Vzz_axis": "along c", "isotope": "33S", "quadrupole_coupling_size_MHz": 2.18, "highest_NQR_line_MHz": 1.09}}}, "structure": {"cell": {"a": 3.35, "c": 5.318}, "sites": [["Cr", "1a", 0, 0, 0], ["S", "2d", "1/3", "2/3", 0.2515]], "relaxed_in": "r²SCAN+rVV10", "starting_structure": "a calculated one from the Materials Project"}, "ground_state": {"method": "r²SCAN+rVV10", "program": "dft", "energy_above_hull_meV_per_atom": 120, "magnetic_order": "ferromagnetic"}, "notes_on_the_results": {"notes": ["By Löwdin's projections, S's p orbital along the axis of Vzz holds 1.52 electrons, and the two across it 1.47 each on average. These counts move charge from anions to cations, so they compare only between sites with like neighbours, and to about 0.03 electron. In our tests an imbalance of under 0.2 electron followed the gradient poorly.", "At Cr, a coarser mesh of k-points may change the gradient by up to a quarter, or by 0.04 × 10²¹ V/m² where it is small."]}, "run_times": {"this_property": ["r²SCAN+rVV10 single point with electric field gradients, 2 runs (3 atoms, spin-polarised): 23 s (9,216 k-points) and 42 s (22,743 k-points) on 16 vCPUs (AMD EPYC).", "r²SCAN+rVV10 single point (3 atoms, 6,400 k-points, spin-polarised): 15 s on 16 vCPUs (AMD EPYC).", "Together these used 21 vCPU-minutes."]}}